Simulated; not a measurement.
{"formula": "Fr3CaMn2F9", "space_group": "P-3m1", "property": "magnetic ordering temperature, exchange couplings and magnons", "method": {"name": "r²SCAN+U (U = 1.7 eV on Mn) fit to collinear orders' energies, with a classical Monte Carlo", "program": "The DFT code and UppASD 6.0.2", "known_error": "On oxides and fluorides with a U it was mostly too low, and came within a quarter of the measured ordering temperature for 7 of 9 in our first test but only 1 of 11 in a second, where it gave 0.1 to 2 times the measured one, and it was far too high for a ferromagnetic iodide."}, "notes": ["The couplings are from the energies of collinear orders, with the relaxed crystal held. 13 runs were made, in cells of up to 30 atoms. The k-meshes have 18 to 36 points.", "The magnons are from linear spin-wave theory without anisotropy.", "The Curie–Weiss temperature is much rougher than an ordering temperature, and can have the wrong sign where couplings compete.", "A coupling's neighbours are the number of such pairs that an atom of its first site has, on average.", "With the same couplings, quantum spins S would have mean-field and Curie–Weiss temperatures (S + 1)/S times as large as these classical ones.", "With a U the couplings and magnons may still be too strong. Classical spins order too low, which can hide that in the temperature.", "The values leave out spin–orbit coupling.", "The remaining notes are on the crystal's structure and ground state.", "Nearly all the compounds of Fr from which the hull is built are copies of like elements' compounds, so a missing competing phase is likelier than usual.", "In our tests on five chlorides and bromides, the gap in r²SCAN with a U was up to 1.5 eV too narrow. We have tested no fluoride, whose gap may be several eV too narrow.", "r²SCAN+U can choose the wrong magnetic order, or give one to a crystal that really has none."], "caution": "The crystal's structure or ground state is in some doubt; see the notes after the results.", "structure": {"cell": {"a": 6.276, "c": 7.687}, "sites": [["Fr", "1a", 0, 0, 0], ["Fr", "2d", "1/3", "2/3", 0.3305], ["Ca", "1b", 0, 0, 0.5], ["Mn", "2d", "1/3", "2/3", 0.8375], ["F", "3e", 0.5, 0, 0], ["F", "6i", 0.1721, 0.8279, 0.6732]], "relaxed_in": "r²SCAN+U (U = 1.7 eV on Mn)", "starting_structure": "a guess, made by putting other elements into another crystal's structure, with its cell estimated from like compounds, by learned potentials and a fit to DFT's volumes"}, "values": {"neel_temperature_K": 14, "mean_field_temperature_K": 32, "curie_weiss_temperature_K": -33, "model_keeps_the_order": true, "magnon_bandwidth_meV": 3.3, "fastest_magnon_speed_km_per_s": 1.3, "slowest_magnon_speed_km_per_s": 0.33, "mean_spins_with_what_they_induce_μB": {"Mn": 5.0}, "chief_couplings": [{"pair": "Mn–Mn", "distance_Å": 4.4, "neighbours": 3, "spins": "opposed", "J_meV": -2.77}, {"pair": "Mn–Mn", "distance_Å": 6.28, "neighbours": 6, "spins": "parallel", "J_meV": -0.03}, {"pair": "Mn–Mn", "distance_Å": 6.33, "neighbours": 3, "spins": "opposed", "J_meV": -0.01}, {"pair": "Mn–Mn", "distance_Å": 7.67, "neighbours": 3, "spins": "opposed", "J_meV": 0.0}, {"pair": "Mn–Mn", "distance_Å": 7.69, "neighbours": 2, "spins": "parallel", "J_meV": 0.0}, {"pair": "Mn–Mn", "distance_Å": 8.91, "neighbours": 3, "spins": "opposed", "J_meV": -0.01}]}, "ground_state": {"method": "r²SCAN+U", "program": "dft", "energy_above_hull_meV_per_atom": 9, "magnetic_order": "antiferromagnetic"}, "notes_on_the_results": {"notes": ["They are fitted to E = −Σ J e·e over pairs of unit vectors, so a positive J favours parallel spins. There are 6 couplings, out to 8.9 Å, which take in those of longer bonds. The fit misses the energies by 0.00 meV per spin, where those energies span 8.4 meV per spin.", "All of one atom's couplings add up to: Mn +8.22 meV. In such a sum each counts as positive where it favours this order. In the model, parallel spins lie 8.4 meV per spin above this order, with the structure held.", "In the model this order is stable against every small turn, so no spiral, canting or other order lies lower.", "The remaining notes are on the crystal's structure and ground state.", "In rougher runs, whose k-points may differ, another magnetic order lies only 2.7 meV per Mn above the one that is given, and has a gap in r²SCAN+U that is about 0.3 eV narrower."]}, "run_times": {"this_property": ["r²SCAN+U single point, 2 runs (15 atoms, 36 k-points, spin-polarised): 29 to 35 s each on 4 vCPUs (Intel Xeon).", "r²SCAN+U single point, 11 runs (30 atoms, spin-polarised): from 10 s (36 k-points) to 68 s (18 k-points) on 16 vCPUs, summing to 5.7 min.", "UppASD, classical Heisenberg Monte Carlo temperature scan with the model's ground state and spin waves (2 spins and 20 couplings per cell, supercells of some thousands of spins): 20 s on 16 vCPUs (AMD EPYC).", "Together these used 1.7 vCPU-hours."]}}